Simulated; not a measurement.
{"formula": "AgZnGaS3", "space_group": "Cm", "property": "point defect", "of": {"defect": "Ag vacancy"}, "method": {"name": "r²SCAN supercell at one k-point, searched from several starting structures in PBEsol, corrected for its size, and set against HSE06's band edges", "program": "VASP 6.6.1, with our DFT code for the band edges and the permittivity, and pydefect 0.10.1 for the correction"}, "notes": ["Charges from +1 to −1 were calculated, in a supercell of 48 atoms whose images lie 9.5 Å apart. There, at one mean-value k-point, away from Γ, VASP relaxed seven defect structures with PBEsol, and then, with r²SCAN, the best at each charge that the defect held. A relaxation stops, often at its first step in the second functional, once it is predicted to gain under 4 meV more in the first or 8 meV in the second, and that gain is counted. One that runs out of steps may have up to 50 meV left. The size correction (after Kumagai and Oba) uses a static permittivity of 8.6 to 9.4 by axis.", "The remaining notes are on the crystal's structure and ground state.", "r²SCAN puts Cu's and Ag's filled d levels too high, so such a compound's gap is typically 0.6 to 1.1 eV too narrow, and can close."], "caution": "Some of these results are doubtful; see the notes after them.", "structure": {"cell": {"a": 12.933, "b": 3.798, "c": 5.666, "beta": 115.86}, "sites": [["Ag", "2a", 0, 0, 0], ["Zn", "2a", 0.3326, 0, 0.3155], ["Ga", "2a", 0.6638, 0, 0.6643], ["S", "2a", 0.1777, 0, 0.4378], ["S", "2a", 0.4986, 0, 0.6981], ["S", "2a", 0.8182, 0, 0.0662]], "relaxed_in": "r²SCAN", "starting_structure": "a calculated one, made by putting other elements into a structure from the Materials Project or the Crystallography Open Database and relaxing it with the learned potential PET-OMat"}, "values": {"host_band_gap_eV": 1.93, "stable_charges": [0, -1], "further_charges_may_be_stable": true, "transition_levels": [{"charges": "0/-1", "above_valence_band_eV": null, "below_conduction_band_eV": null}], "formation_energy_with_fermi_level_at_valence_band_top_eV": {"+1": 1.08, "0": null, "-1": 1.06}, "formation_energy_with_fermi_level_in_mid_gap_eV": 0.09, "growth_for_these_energies": {"favours_the_defect": "most", "chemical_potentials_from_elements_at_0_K_eV": {"Ag": -0.4}, "in_equilibrium_with": ["the phases into which the crystal would decompose, in its place", "elemental S", "solid ZnS from the Materials Project", "solid AgGaS₂ from the Materials Project", "solid ZnGa₂S₄ from the Materials Project"]}, "opposite_growth": {"chemical_potentials_from_elements_at_0_K_eV": {"Ag": 0.0}, "in_equilibrium_with": ["the phases into which the crystal would decompose, in its place", "elemental Ag"], "adds_to_formation_energy_eV": 0.4}}, "ground_state": {"method": "r²SCAN", "program": "our DFT code", "energy_above_hull_meV_per_atom": 22, "magnetic_order": "none"}, "notes_on_the_results": {"notes": ["Aligned by the mean electrostatic potential, HSE06's valence-band top lies 0.47 eV below r²SCAN's, and its conduction-band bottom 0.21 eV above r²SCAN's, whose gap is 1.25 eV with the supercell's settings. Unless it is said below, a deep level stays put while those edges move, so its depth changes by that edge's shift.", "The level (0/−1) isn't settled: at a charge of 0, the search for a trapped hole found only one that has at most a quarter of its orbital on any one atom, and whose depth this method can't give. Such a carrier can still be a small polaron that one atom shares with its neighbours. By r²SCAN or r²SCAN+rVV10, with the self-interaction taken out, most that we examined had over two thirds of their orbital on seven atoms. It isn't known whether the defect can turn positive.", "At a charge of −1, its 4 nearest S (at first 2.55 Å away) move about 0.1 Å inwards.", "At a charge of +1 it or the atoms near it can rearrange, but the best such structure that was found misses being stable by 0.21 eV where it comes nearest: its 4 nearest S (at first 2.55 Å away) move by 0.1 to 0.5 Å inwards, and two S have formed a bond of 2.13 Å.", "These energies put the crystal 22 meV per atom above its competing phases of other formulas, which is within the functional's error, so it is taken as level with them, which narrows the chemical potentials' range or fixes them.", "These further numbers aren't settled. By r²SCAN's own states, at +1, 0 and −1, (0/−1) lies 0.13 eV inside the valence band. A carrier in a wide orbital is counted from its band edge there, and moves with it from r²SCAN to HSE06. The energy of a hole in a wide orbital depends on the cell. At its one k-point, the perfect crystal's highest filled level lies 0.31 eV below the valence-band top. At a charge of 0 the search for a trapped hole found one that is bound by 0.30 eV, but only 24% of it lies on its leading atom. The distortion that traps the hole costs 0.22 eV, so that its light would peak at 1.42 eV.", "These numbers aren't settled, and are only for information. With the Fermi level at the valence-band top, the formation energy came out at 0.87 eV or less at a charge of 0. A bound isn't a run's energy, but that of the next charge with a weakly bound carrier added.", "With the Fermi level less than 0.87 eV below the conduction-band bottom its energy is below zero, so it would form until it had pushed the Fermi level back."], "on_the_method": {"known_error": "This sort of defect wasn't checked systematically, but donors' levels deeper than 0.1 eV were 0.4 eV from measured ones on average, and anion vacancies' 0.6 eV; formation energies were 0.5 eV off for Schottky and Frenkel pairs, nearly all in halides, and a like calculation of neutral oxygen vacancies was 0.8 eV off."}}, "run_times": {"this_property": ["Our DFT code, r²SCAN single point (6 atoms, 64 k-points): 4 s on 4 vCPUs (AMD EPYC 9R45).", "Our DFT code, HSE06 single point with band energies (6 atoms, 135 k-points, bands at 1 k-point): 69 s on 16 vCPUs (Intel Xeon).", "Our DFT code, r²SCAN single point with band energies (6 atoms, 135 k-points, bands at 4 k-points): 13 s on 4 vCPUs (Intel Xeon).", "Our DFT code, r²SCAN DFPT Γ-point phonons, permittivity and Born charges with their ground state (6 atoms, 200 k-points, 1,372-point k-mesh for the density and further k-points of its own for the field's response): 49 s on 16 vCPUs (AMD EPYC).", "pydefect, finite-size charge corrections, 13 runs: 2 to 3 s each on 4 vCPUs, summing to 29 s.", "Its runs, timed or not, include those on the perfect crystal, and any on an element, but not those behind its hull of competing phases."]}}